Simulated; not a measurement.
{"formula": "LaRhF7", "space_group": "P2_1/c", "property": "band gap and magnetic moments under pressure", "method": {"name": "r²SCAN, from cells of slightly less and more volume with the shape and atoms relaxed, at 0 K", "program": "dft", "known_error": "In our tests of r²SCAN on nine mostly stiff crystals without moments, the gap's dE/d ln V was on average 1.0 eV from the measured one and its dE/dP 7 meV per GPa, though a soft crystal's error per GPa can be many times that, and those tests say nothing of a magnet's slopes."}, "notes": ["The remaining notes are on the crystal's structure and ground state.", "r²SCAN can choose the wrong magnetic order, or give one to a crystal that really has none."], "caution": "Some of these results are doubtful; see the notes after them.", "values": {"gap_slope_with_pressure_meV_per_GPa": -19.9, "gap_slope_with_log_volume_eV": 0.7, "least_direct_gap_slope_with_log_volume_eV": 0.72, "log_moment_slope_with_log_volume": 0.04, "hydrostatic_bulk_modulus_GPa": 35.2}, "structure": {"cell": {"a": 9.253, "b": 5.559, "c": 12.476, "beta": 118.54}, "sites": [["La", "4e", 0.1912, 0.246, 0.2663], ["Rh", "4e", 0.2727, 0.7452, 0.0429], ["F", "4e", 0.0403, 0.7421, 0.9522], ["F", "4e", 0.04, 0.6075, 0.7313], ["F", "4e", 0.2585, 0.5587, 0.1696], ["F", "4e", 0.2689, 0.0299, 0.125], ["F", "4e", 0.2809, 0.0431, 0.4638], ["F", "4e", 0.29, 0.5647, 0.4185], ["F", "4e", 0.4944, 0.2335, 0.3647]], "relaxed_in": "r²SCAN", "starting_structure": "a guess, made by putting other elements into another crystal's structure, and relaxing or resizing it with learned potentials"}, "ground_state": {"method": "r²SCAN", "program": "dft", "energy_above_hull_meV_per_atom": 0, "band_gap_eV": 0.57, "magnetic_order": "antiferromagnetic"}, "notes_on_the_results": {"notes": ["With 2% less and more volume (steps of 0.02 in ln V), and the shape and atoms relaxed, in the same magnetic order, the pressure changes by +0.71 and −0.70 GPa, which is a bulk modulus of 35.2 GPa. Each 1% of volume changes a by 0.11%, b by 0.81% and c by −0.03%, and the angles too.", "The r²SCAN gap changes by −15 meV when squeezed and by +13 meV when stretched, so dE/d ln V is 0.70 eV and dE/dP is −19.9 meV per GPa.", "The least direct gap changes by −15 meV when squeezed and by +14 meV when stretched, so its dE/d ln V is 0.72 eV and its dE/dP is −20.6 meV per GPa.", "The integral of the spin density's size, which is 0.12 μB per atom, changes by −0.08% when squeezed and by +0.09% when stretched, so d ln m/d ln V is 0.04.", "A slope of under 1 eV in the volume is within the method's error, so even its sign is unsure.", "The remaining notes are on the crystal's structure and ground state.", "Without a U, the gap in r²SCAN of a compound with moments on an open d shell can be several times too narrow.", "The ground state leaves out spin–orbit coupling, which is strong on Rh, and can change or remove the moments, and with them the order and any gap."]}, "run_times": {"this_property": ["r²SCAN relaxation in a fixed cell, 9 runs (36 atoms, 72 k-points, spin-polarised): from 2.6 min (4 steps) to 6.5 min (8 steps) on 16 vCPUs (AMD EPYC), summing to 34 min.", "r²SCAN single point with band energies, 3 runs (36 atoms, 72 k-points, bands at 33 k-points, spin-polarised): 75 to 96 s each on 16 vCPUs (AMD EPYC), summing to 4.2 min.", "Together these used 10 vCPU-hours."]}}